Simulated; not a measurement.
{"material": "amorphous Zn₅₂In₃₃Si₁₅ oxide", "family": "amorphous oxide semiconductors", "design": {"base": "Zn", "second": "Si", "second_percent": 15, "third": "In", "third_percent": 33, "fourth": null, "fourth_percent": 0}, "nominal_atomic_percent": {"In": 14.25, "O": 56.8, "Si": 6.48, "Zn": 22.46}, "method": "One cell of this glass, which learned potentials quenched from the melt and DFT then relaxed. One cell's values scatter about the glass's. Springs kept the hot anions from pairing. So fast a quench leaves more disorder than a real glass has, and the composition may really crystallise or unmix. VASP then calculated the cells in r²SCAN+rVV10 at one k-point, without spin. A cell counts as relaxed if no force is over 0.15 eV/Å. A learned potential proposes how the ions follow a strain or a field, and directions in which it slides are pinned. That can leave one cell's modulus a fifth too high. The moduli are Voigt's averages, an upper bound. Neighbours are counted within 1.32 times the cation's usual distance to its three nearest anions, and their means are over the cations. The mean bond length averages each kind of bond's median. The formation energy is from the elements' crystals and molecules, whose runs had their own cutoff and k-meshes, with no correction. The electrons' responses are plain r²SCAN's. ε∞ is from our DFT code, by perturbation theory on a 3×3×3 mesh, with the cells as VASP had relaxed them. The ions' part of κ is VASP's, with Born charges from a finite field at one k-point. The spectrum is VASP's, of independent electrons on a 3×3×3 mesh, with the empty bands raised by HSE06's shift. Tauc's line is fitted where α is 30,000 to 200,000 per cm, and no gap is given where it ends well below the cells' lowest transitions. The index is at 633 nm, from our DFT code's ε∞, with that spectrum's dispersion.", "check_against_measurements": {"summary": "Against measurements on dense films and bulk glasses of oxides and oxynitrides, this method's mean error, and its root-mean-square error in a change, were: density 1% low and 5% (45 cases); Young's modulus 18% low and 21% (29 cases); index 1% high and 3% (34 cases); dielectric constant κ 3% low and 37% (76 cases); Tauc gap 13% low and 23% (31 cases, and 1 with no value). Over amorphous materials of all sorts, they were 1% high and 2% for 50 bond lengths, and 1% high and 13% for 53 coordination numbers. No formation energy or thermal conductivity was compared. Those cases had ε∞ from VASP's finite field at one k-point, so the index and κ with our DFT code's ε∞ haven't been compared with measurements.", "properties": {"density": {"bar": "met", "least_change_taken_as_resolved": "12%"}, "Young's modulus": {"bar": "missed, with an error in a change of 21% (23% among films), against a bar of 11% and 64% for predicting no change", "least_change_taken_as_resolved": "26%"}, "refractive index": {"bar": "missed, with an error in a change of 4.1% among films, against a bar of 3.5% and 19% for predicting no change", "least_change_taken_as_resolved": "7%"}, "dielectric constant κ": {"bar": "missed, with an error in a change of 37% (45% among films), against a bar of 15% and 90% for predicting no change", "least_change_taken_as_resolved": "57%"}, "mean bond length": {"bar": "missed, with an error in a change of 2.7% among films, against a bar of 2% and 22% for predicting no change", "least_change_taken_as_resolved": "4%"}, "mean coordination number": {"bar": "missed, with an error in a change of 13% (15% among films), against a bar of 10% and 69% for predicting no change", "least_change_taken_as_resolved": "17%"}}}, "atoms_in_the_cell": {"In": 14, "O": 57, "Si": 7, "Zn": 22}, "density_g_per_cm3": 5.493, "youngs_modulus_gpa": 88.21, "mean_coordination": 4.581, "mean_bond_length_angstrom": 1.996, "formation_energy_ev_per_atom": -1.907, "static_dielectric_constant": 13.47, "refractive_index": 2.01, "bulk_modulus_gpa": 92.735, "shear_modulus_gpa": 32.878, "electronic_dielectric_constant": 3.863, "hse06_gap_between_levels_at_gamma_ev": 2.71, "failures": [], "structure_from_the_learned_potential": {"cubic_cell_side_angstrom": 10.788, "positions_angstrom": {"In": [[2.069, 10.393, 5.454], [3.577, 8.785, 10.551], [8.909, 3.338, 9.098], [6.962, 0.954, 8.173], [10.111, 7.575, 6.825], [5.321, 5.792, 4.997], [3.688, 6.038, 8.091], [7.623, 10.171, 3.027], [4.753, 8.957, 7.349], [4.897, 0.548, 1.87], [2.036, 7.012, 5.342], [9.966, 9.084, 0.772], [4.659, 8.326, 3.109], [1.832, 0.114, 2.221]], "O": [[3.478, 2.281, 2.045], [0.663, 8.246, 8.284], [5.452, 10.472, 8.639], [8.594, 1.193, 9.732], [5.936, 9.489, 1.987], [5.392, 4.646, 0.501], [6.39, 7.2, 3.728], [3.461, 10.094, 3.26], [9.145, 7.131, 4.966], [6.948, 10.064, 5.192], [7.14, 4.862, 5.72], [0.785, 10.772, 7.319], [6.218, 1.291, 0.276], [8.292, 2.629, 1.136], [0.167, 10.158, 9.932], [6.855, 2.96, 8.885], [3.699, 6.866, 4.188], [10.07, 7.294, 10.484], [1.426, 2.916, 6.932], [9.374, 3.333, 7.089], [2.102, 5.263, 9.15], [2.166, 3.901, 3.823], [8.641, 9.028, 6.825], [4.692, 7.658, 9.303], [8.658, 6.493, 8.356], [3.182, 7.66, 6.955], [1.214, 0.972, 4.152], [0.549, 9.289, 2.271], [9.355, 10.366, 4.484], [2.671, 9.89, 8.867], [5.985, 7.392, 6.514], [8.752, 8.369, 2.406], [8.65, 2.38, 4.231], [4.057, 2.382, 4.644], [7.502, 6.893, 0.086], [6.148, 2.042, 6.493], [4.074, 4.684, 6.391], [8.546, 10.783, 1.191], [5.611, 5.251, 8.524], [4.037, 10.455, 6.019], [4.658, 4.473, 3.04], [1.898, 7.763, 0.249], [0.163, 2.618, 9.239], [1.08, 6.322, 3.403], [0.297, 4.278, 1.95], [7.94, 4.938, 2.693], [0.741, 6.054, 6.64], [8.628, 0.823, 6.82], [4.478, 6.868, 1.481], [0.841, 8.701, 5.251], [3.475, 10.718, 0.467], [3.839, 2.581, 9.091], [9.164, 4.896, 10.377], [6.301, 1.251, 3.264], [2.782, 4.905, 1.241], [10.46, 4.379, 4.538], [0.866, 1.598, 1.181]], "Si": [[4.335, 5.246, 1.555], [8.791, 6.442, 9.987], [7.852, 1.257, 0.418], [0.769, 4.714, 3.43], [3.601, 3.208, 3.357], [8.461, 10.308, 5.869], [1.059, 9.776, 8.599]], "Zn": [[1.978, 3.37, 8.827], [5.435, 3.036, 10.259], [7.377, 2.908, 2.905], [5.348, 0.865, 5.11], [1.8, 3.228, 1.092], [10.648, 1.696, 7.386], [7.547, 6.843, 2.159], [9.26, 4.299, 1.445], [5.809, 6.309, 10.194], [0.115, 4.322, 6.455], [10.232, 1.485, 4.151], [1.886, 6.712, 1.74], [10.685, 1.178, 10.429], [7.043, 5.98, 7.412], [2.933, 3.17, 5.949], [5.361, 3.513, 7.53], [7.843, 2.892, 5.895], [10.276, 8.519, 3.791], [1.042, 6.792, 9.571], [7.386, 7.95, 5.297], [8.676, 5.301, 4.468], [3.832, 0.673, 9.315]]}}, "structure_relaxed_by_dft": {"cubic_cell_side_angstrom": 10.789, "positions_angstrom": {"In": [[2.068, 10.385, 5.463], [3.584, 8.736, 10.604], [8.874, 3.334, 9.099], [6.928, 0.954, 8.151], [10.124, 7.583, 6.816], [5.307, 5.828, 4.963], [3.702, 6.013, 8.081], [7.639, 10.196, 3.007], [4.707, 8.97, 7.38], [4.901, 0.568, 1.845], [2.034, 7.001, 5.327], [9.991, 9.081, 0.783], [4.667, 8.344, 3.091], [1.861, 0.109, 2.228]], "O": [[3.478, 2.275, 2.074], [0.638, 8.236, 8.304], [5.425, 10.481, 8.659], [8.547, 1.183, 9.693], [5.945, 9.513, 1.97], [5.406, 4.637, 0.487], [6.386, 7.21, 3.712], [3.488, 10.102, 3.309], [9.118, 7.102, 4.991], [6.967, 10.075, 5.172], [7.073, 4.835, 5.783], [0.803, 10.764, 7.336], [6.189, 1.305, 0.257], [8.271, 2.64, 1.091], [0.162, 10.167, 9.944], [6.816, 2.971, 8.828], [3.677, 6.878, 4.144], [10.091, 7.27, 10.537], [1.436, 2.899, 6.967], [9.371, 3.349, 7.093], [2.108, 5.268, 9.141], [2.166, 3.923, 3.836], [8.653, 9.041, 6.822], [4.68, 7.658, 9.297], [8.69, 6.532, 8.371], [3.177, 7.642, 6.941], [1.254, 0.977, 4.152], [0.569, 9.291, 2.283], [9.376, 10.366, 4.466], [2.673, 9.838, 8.896], [5.96, 7.437, 6.483], [8.762, 8.378, 2.413], [8.669, 2.329, 4.132], [4.064, 2.398, 4.669], [7.512, 6.913, 0.094], [6.216, 2.01, 6.422], [4.109, 4.691, 6.369], [8.544, 0.011, 1.169], [5.65, 5.295, 8.511], [4.025, 10.493, 6.065], [4.661, 4.48, 3.039], [1.888, 7.744, 0.274], [0.111, 2.617, 9.268], [1.025, 6.317, 3.428], [0.304, 4.282, 1.943], [7.93, 4.926, 2.715], [0.743, 6.052, 6.629], [8.659, 0.834, 6.806], [4.53, 6.875, 1.457], [0.824, 8.691, 5.272], [3.437, 10.662, 0.526], [3.643, 2.52, 9.355], [9.14, 4.891, 10.378], [6.295, 1.265, 3.246], [2.793, 4.915, 1.242], [10.442, 4.328, 4.547], [0.857, 1.601, 1.222]], "Si": [[4.352, 5.248, 1.543], [8.806, 6.448, 10.006], [7.821, 1.258, 0.385], [0.75, 4.697, 3.443], [3.594, 3.22, 3.381], [8.485, 10.316, 5.854], [1.058, 9.763, 8.617]], "Zn": [[1.922, 3.366, 8.892], [5.348, 3.082, 10.146], [7.339, 2.927, 2.876], [5.337, 0.85, 5.084], [1.836, 3.212, 1.082], [10.657, 1.678, 7.415], [7.554, 6.842, 2.158], [9.262, 4.283, 1.451], [5.818, 6.331, 10.203], [0.136, 4.307, 6.468], [10.281, 1.484, 4.074], [1.838, 6.674, 1.754], [10.659, 1.181, 10.479], [7.066, 6.134, 7.428], [2.981, 3.137, 6.036], [5.723, 3.721, 7.236], [7.967, 2.757, 5.841], [10.285, 8.5, 3.789], [1.05, 6.785, 9.579], [7.379, 7.984, 5.27], [8.66, 5.268, 4.511], [3.776, 0.637, 9.362]]}}, "run_times": ["r²SCAN response to a field in our DFT code, 4 runs (97 to 100 atoms): 25 to 29 s each on one H100."]}